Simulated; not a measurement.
{"formula": "Ba2SrZn2", "space_group": "P4/mbm", "property": "electric field gradients and quadrupole couplings", "method": {"name": "r²SCAN", "program": "dft", "known_error": "In our tests on 74 crystals, none a known magnet or with a U, 83 quadrupole couplings lay typically 10% from the measured ones, but small ones can be far off, and in four salts with nearly degenerate d orbitals Fe's Mössbauer splittings were mostly 1.6 to 3 times too large."}, "notes": ["The gradients are for atoms at rest. Vzz is the tensor's principal value of largest size. A coupling is the size of eQVzz/h, for the isotope's tabulated quadrupole moment Q (Stone, IAEA, INDC(NDS)-0833, 2021).", "The gradients are those of the magnetic state, whose order, uneven filling of the orbitals or slight distortion can give a site a gradient or an asymmetry that the structure's symmetry forbids. Where it makes a site's atoms differ, the largest is given. An NQR line leaves out the hyperfine field of that order, which would split it."], "caution": "Some of these results are doubtful; see the notes after them.", "structure": {"cell": {"a": 9.37, "c": 4.423}, "sites": [["Ba", "4g", 0.1518, 0.6518, 0], ["Sr", "2b", 0, 0, 0.5], ["Zn", "4h", 0.3626, 0.8626, 0.5]], "relaxed_in": "r²SCAN", "starting_structure": "a calculated one from the Alexandria database"}, "values": {"sites": {"Ba": {"Vzz_1e21_V_per_m2": null}, "Sr": {"Vzz_1e21_V_per_m2": 4.12, "asymmetry": 0.0, "isotope": "87Sr", "quadrupole_coupling_size_MHz": 30.4, "highest_NQR_line_MHz": 5.06}, "Zn": {"Vzz_1e21_V_per_m2": 3.13, "asymmetry": 0.58, "Vzz_axis": "along c", "isotope": "67Zn", "quadrupole_coupling_size_MHz": 9.23, "highest_NQR_line_MHz": 2.62}}}, "ground_state": {"method": "r²SCAN", "program": "dft", "energy_above_hull_meV_per_atom": 68, "magnetic_order": "antiferromagnetic"}, "notes_on_the_results": {"notes": ["In 10²¹ V/m², Vzz comes out as +0.12 (asymmetry 0.39) at Ba. That isn't given as a value, since it changes much with the k-points.", "At Sr, a coarser mesh of k-points may change the gradient by up to a quarter, or by 0.04 × 10²¹ V/m² where it is small.", "The remaining notes are on the crystal's structure and ground state.", "Only some starts reach its moments, and DFT often gives such a metal moments that the real one lacks, so this one's may not be real."]}, "run_times": {"this_property": ["r²SCAN single point with electric field gradients, 2 runs (20 atoms, spin-polarised): 71 s (250 k-points) and 96 s (128 k-points) on 16 vCPUs."]}}